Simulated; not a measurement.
{"formula": "PdSBr2", "space_group": "P-1", "property": "band gap", "method": {"name": "HSE06, without phonons or spin–orbit coupling, but for the values that name the coupling", "program": "dft", "known_error": "In our tests on nine compounds of Pd, Pt or Ir without moments, none an oxide, fluoride or chloride, HSE06 missed the measured gap by 0.3 eV on average, either way."}, "notes": ["HSE06's band edges were sought on its k-mesh, at points where the ground state's bands lie at or near their edges, and where its own levels pointed to a narrower gap. So a place that symmetry doesn't fix is usually taken from those bands, and is only rough.", "Coordinates of k are in the reciprocal axes of the conventional cell."], "values": {"band_gap_eV": 2.14, "gap_type": "indirect", "valence_top_at": "zone-boundary point k = (0.5, −0.5, 0)", "conduction_bottom_at": "near k = (0.42, 0.1, −0.51)", "least_direct_gap_eV": 2.35, "least_direct_gap_at": "zone-boundary point k = (0.5, −0.5, 0)", "band_gap_with_spin_orbit_eV": 2.13}, "structure": {"cell": {"a": 4.075, "b": 6.647, "c": 8.346, "alpha": 104.78, "beta": 107.33, "gamma": 101.68}, "sites": [["Pd", "2i", 0.2489, 0.2396, 0.5006], ["S", "2i", 0.2973, 0.0152, 0.6666], ["Br", "2i", 0.2544, 0.1968, 0.9208], ["Br", "2i", 0.1793, 0.4593, 0.2941]], "relaxed_in": "r²SCAN+rVV10", "starting_structure": "a calculated one, made by putting other elements into a structure from the Materials Project or the Crystallography Open Database and relaxing it with the learned potential PET-OMat"}, "ground_state": {"method": "r²SCAN+rVV10", "program": "dft", "energy_above_hull_meV_per_atom": 28, "band_gap_eV": 1.27, "magnetic_order": "none"}, "notes_on_the_results": {"notes": ["The gap with spin–orbit coupling is HSE06's, less the 0.01 eV that the coupling takes from the gap in r²SCAN on this structure."]}, "run_times": {"this_property": ["HSE06 single point with band energies (8 atoms, 84 k-points, bands at 10 k-points): 19 s on 16 vCPUs (AMD EPYC).", "r²SCAN single point (8 atoms, 60 k-points): 22 s on 4 vCPUs (Intel Xeon).", "r²SCAN single point (8 atoms, 216 k-points): 8 s on 16 vCPUs (Intel Xeon).", "r²SCAN single point with band energies (8 atoms, 60 k-points, bands at 186 k-points): 15 s on 16 vCPUs (Intel Xeon).", "r²SCAN single point with band energies, 2 runs (8 atoms, 60 k-points): 32 s (bands at 85 k-points) and 32 s (bands at 45 k-points) on 4 vCPUs (Intel Xeon).", "r²SCAN+SOC single point with band energies (8 atoms, 60 k-points, with a search for the band edges over many further k-points): 17 s on 16 vCPUs (Intel Xeon).", "Together these used 21 vCPU-minutes.", "Of these, the runs added for a study of the band edges with spin–orbit coupling (methods run: r²SCAN, r²SCAN+SOC) used 16 vCPU-minutes.", "A calculation may also rest on runs that weren't added for it."]}}